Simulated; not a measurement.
{"formula": "Rb2OsO2F4", "space_group": "C2/m", "property": "spin–orbit splittings at the band edges", "method": {"name": "r²SCAN with spin–orbit coupling", "program": "dft", "known_error": "In our tests on 11 semiconductors with no atom heavier than tellurium, r²SCAN's split-off energies were typically 5% under the measured ones (in Carrier and Wei, arXiv:cond-mat/0403409), while its gaps are usually too narrow, and its spin splittings have had only one test against measurement (Sakano et al., arXiv:1205.3005)."}, "notes": ["The bands, and so the gap, were made self-consistent with spin–orbit coupling, with no atom moved.", "The crystal has an inversion, which with time reversal keeps every level twofold, so no band's spins are split.", "Coordinates of k are in the reciprocal axes of the conventional cell.", "The remaining notes are on the crystal's structure and ground state.", "The gap in r²SCAN is typically 20 to 30% too narrow, by our tests."], "structure": {"cell": {"a": 10.119, "b": 6.112, "c": 4.769, "beta": 90.84}, "sites": [["Rb", "4i", 0.3365, 0, 0.7024], ["Os", "2a", 0, 0, 0], ["O", "4i", 0.1343, 0, 0.2306], ["F", "8j", 0.0844, 0.2401, 0.7875]], "relaxed_in": "r²SCAN", "starting_structure": "a calculated one, made by putting other elements into a structure from the Materials Project or the Crystallography Open Database and relaxing it with the learned potential PET-OMat"}, "values": {"r²SCAN_gap_without_the_coupling_eV": 1.65, "r²SCAN_gap_with_the_coupling_eV": 1.64, "valence_top_at": "near k = (0, 0.5, 0.33)", "conduction_bottom_at": "zone-boundary point k = (0.5, 0.5, −0.5)", "valence_spin_splitting_meV": 0, "valence_spin_splitting_coefficient_α_eV_Å": 0, "conduction_spin_splitting_meV": 0, "conduction_spin_splitting_coefficient_α_eV_Å": 0}, "ground_state": {"method": "r²SCAN", "program": "dft", "energy_above_hull_meV_per_atom": 0, "magnetic_order": "none"}, "notes_on_the_results": {"notes": ["Without the coupling, neither edge is a threefold level that lies clear of the other bands, so no split-off energy is given."]}, "run_times": {"this_property": ["r²SCAN+SOC single point with band energies (9 atoms, 72 k-points, with a search for the band edges over many further k-points): 17 s on 16 vCPUs (Intel Xeon)."]}}